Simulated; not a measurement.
{"formula": "BiSbS3", "space_group": "Pnma", "property": "Seebeck coefficient against doping and temperature", "of": {"carriers": "holes"}, "method": {"name": "Boltzmann equation at a constant relaxation time, on HSE06's bands with spin–orbit coupling, as our own script fitted them to its levels and r²SCAN's", "program": "The DFT code and BoltzTraP2 26.3.1", "known_error": "In our only tests with gaps over 1 eV in r²SCAN, on three oxides and TiCoSb, whose gaps reach 2.2 eV, it fell short of all 14 measured coefficients, typically by a third. Our checks add no k-points between the lines that a note describes, so a value can occasionally be off by several times what they show, above all where many bands cross near an edge, as in a supercell."}, "notes": ["Each mass is that of one parabolic band with as many holes and the same conductivity or Seebeck coefficient.", "The values without an axis are for grains of all orientations side by side.", "While one sign of carrier conducts, the coefficient depends on how the relaxation time changes with energy, and not on its length. The second set of values has scattering in proportion to the density of states, which in doped crystals missed measurements by more, nearly always falling short, and sometimes had the wrong sign.", "Doping only moves the Fermi level in the static crystal's bands, which is crude at 10²¹ per cm³. Phonon drag and polarons are left out, and whether the crystal can be so doped or so heated isn't calculated.", "The remaining notes are on the crystal's structure and ground state.", "Without spin–orbit coupling, the gap in r²SCAN+rVV10 of a compound of Pb, Bi or Po can be far wider than the real one, as it is in PbTe and Bi₂Te₃.", "With spin–orbit coupling a gap in r²SCAN+rVV10 is usually too narrow, so it needn't be nearer the real one than the gap without."], "caution": "Some of these results are doubtful; see the notes after them.", "values": {"net_doping_per_cm3": [1e+18, 1e+19, 1e+20, 1e+21], "seebeck_coefficient_microvolt_per_K": {"300 K": [649, 450, 253, 81], "600 K": [723, 525, 327, 141], "900 K": [757, 571, 374, 183]}, "seebeck_coefficient_with_scattering_by_density_of_states_microvolt_per_K": {"300 K": [622, 423, 226, 45], "600 K": [684, 486, 288, 99], "900 K": [643, 531, 334, 145]}, "seebeck_coefficient_by_axis_microvolt_per_K": {"a": {"300 K": [642, 444, 246, 65], "600 K": [711, 512, 315, 130], "900 K": [750, 565, 368, 181]}, "b": {"300 K": [664, 465, 268, 88], "600 K": [734, 536, 338, 148], "900 K": [758, 577, 380, 186]}, "c": {"300 K": [637, 439, 242, 90], "600 K": [721, 523, 326, 143], "900 K": [762, 569, 371, 180]}}, "conductivity_over_relaxation_time_1e18_per_ohm_m_s": {"300 K": [0.016, 0.16, 1.6, 14], "600 K": [0.014, 0.14, 1.4, 12], "900 K": [0.012, 0.12, 1.2, 10]}, "conductivity_over_relaxation_time_by_axis_1e18_per_ohm_m_s": {"a": {"300 K": [0.018, 0.18, 1.7, 14], "600 K": [0.014, 0.14, 1.3, 11], "900 K": [0.011, 0.11, 1.1, 9.5]}, "b": {"300 K": [0.018, 0.18, 1.9, 18], "600 K": [0.017, 0.17, 1.7, 16], "900 K": [0.015, 0.15, 1.5, 14]}, "c": {"300 K": [0.013, 0.13, 1.3, 10], "600 K": [0.011, 0.11, 1.1, 9.3], "900 K": [0.009, 0.09, 0.89, 8.1]}}, "undoped_seebeck_coefficient_microvolt_per_K": {"900 K": -439}, "undoped_seebeck_coefficient_with_scattering_by_density_of_states_microvolt_per_K": {"900 K": -751}, "undoped_seebeck_coefficient_by_axis_microvolt_per_K": {"a": {"900 K": -443}, "b": {"900 K": -538}, "c": {"900 K": null}}, "undoped_conductivity_over_relaxation_time_1e18_per_ohm_m_s": {"900 K": 0.0023}, "undoped_conductivity_over_relaxation_time_by_axis_1e18_per_ohm_m_s": {"a": {"900 K": 0.0022}, "b": {"900 K": 0.0038}, "c": {"900 K": 0.00091}}, "undoped_carriers_of_each_sign_per_cm3": {"900 K": 4.5e+16}, "fermi_level_below_the_valence_band_top_eV": {"300 K": [-0.14, -0.08, -0.01, 0.09], "600 K": [-0.32, -0.21, -0.08, 0.07], "900 K": [-0.53, -0.36, -0.17, 0.03]}, "conductivity_mass_in_electron_masses": {"300 K": [1.7, 1.7, 1.7, 2.0], "600 K": [2.0, 2.0, 2.1, 2.3], "900 K": [2.4, 2.4, 2.4, 2.7]}, "seebeck_mass_in_electron_masses": {"300 K": [3.3, 3.3, 3.2, 2.8], "600 K": [3.0, 3.0, 2.9, 2.8], "900 K": [2.8, 2.8, 2.8, 2.8]}, "highest_power_factor_over_relaxation_time_1e10_W_per_m_K2_s": {"300 K": 13, "600 K": 25, "900 K": 35}, "doping_at_that_power_factor_per_cm3": {"300 K": 3e+20, "600 K": 7e+20, "900 K": 1e+21}, "seebeck_coefficient_at_that_power_factor_microvolt_per_K": {"300 K": 164, "600 K": 170, "900 K": 183}, "gap_of_these_bands_eV": 1.39}, "structure": {"cell": {"a": 10.571, "b": 3.935, "c": 12.783}, "sites": [["Bi", "4c", 0.1668, 0.25, 0.0334], ["Sb", "4c", 0.0325, 0.25, 0.6404], ["S", "4c", 0.1383, 0.25, 0.4653], ["S", "4c", 0.3216, 0.25, 0.2059], ["S", "4c", 0.4641, 0.25, 0.6245]], "relaxed_in": "r²SCAN+rVV10", "starting_structure": "a calculated one from the Alexandria database"}, "ground_state": {"method": "r²SCAN+rVV10", "program": "dft", "energy_above_hull_meV_per_atom": 25, "magnetic_order": "none"}, "notes_on_the_results": {"notes": ["The bands are r²SCAN's, corrected by a fit to HSE06's own levels at 36 k-points. Near the edges the fit misses a point that is left out of it by about 4 meV, on average.", "The bands have a gap of 1.39 eV, against a gap of 1.08 eV in r²SCAN with spin–orbit coupling.", "The sums count the calculated bands' states within 1.2 eV of the band edges, with BoltzTraP2's limit on the Fermi function's argument (fd._FD_XMAX) set to 60. For the second set, our script finds the mean squared velocity at each energy in bins of 0.005 meV, on up to eight randomly shifted k-meshes.", "BoltzTraP2 interpolated the bands from 782 k-points that symmetry leaves distinct, and misses further points near the edges by about 1 meV. The crystal's lattice planes lie up to 12.8 Å apart, so each k-point near a band edge was put on a line of 16 across the zone, at right angles to those planes. As a check, the sums were repeated with lines of half as many, and with a Fourier series that is smoother from one line to the next, each time with other random shifts. That changes the given tables of Seebeck coefficients and conductivities by 2% or less, with a coefficient's size taken as at least 86 μV/K and at most 500. Any that it changes by over 5%, or doesn't give, is null, as is an axis's coefficient wherever its conductivity is. So is any mass or power factor that rests on one, or itself changes by over 10%, or whose best doping isn't settled.", "The undoped crystal's own electrons and holes change the coefficient by 10 μV/K or more up to 10¹⁸ per cm³ at 900 K, and the second set's often at heavier doping and lower temperature too. Those values hang on the gap, and on giving electrons and holes the same relaxation time.", "The undoped values hang on the gap, and the coefficient above all on the assumption that electrons and holes have the same relaxation time. At 900 K they hold only for a perfect crystal, since a real one's defects can outnumber so few carriers. At 300 and 600 K so few carriers cross the gap that they aren't given.", "The highest power factor is sought among the dopings of 10¹⁷ to 10²¹ per cm³ that give the coefficient the carriers' own sign, and leave the Fermi level within 0.5 eV of the gap. At 900 K it is still rising at one of those limits.", "The remaining notes are on the crystal's structure and ground state.", "Another structure of this formula, one from the Materials Project in space group Pnma too but with its atoms arranged differently, lies 23 meV per atom below the crystal."]}, "run_times": {"this_property": ["r²SCAN single point, 2 runs (20 atoms): 12 s (20 k-points) and 29 s (84 k-points) on 4 vCPUs (AMD EPYC).", "r²SCAN single point with band energies, 3 runs (20 atoms, 20 k-points): from 6 s (bands at 22 k-points) to 11 s (bands at 43 k-points) on 16 vCPUs (AMD EPYC), summing to 25 s.", "r²SCAN+SOC single point with band energies, 9 runs (20 atoms, 20 k-points): from 14 s (bands at 2 k-points) to 69 s (bands at 40 k-points) on 16 vCPUs (AMD EPYC), summing to 5.5 min.", "Gaussian-process model of a hybrid's correction to the bands, 3 runs: 1 to 3 s each on 4 vCPUs (AMD EPYC), summing to 6 s.", "HSE06+SOC single point with band energies, 4 runs (20 atoms, 10 k-points, light settings): from 1.7 min (bands at 6 k-points) to 2.3 min (bands at 9 k-points) on 32 vCPUs (AMD EPYC), summing to 8.3 min.", "r²SCAN+SOC single point with band energies, 8 runs (20 atoms, 20 k-points): from 81 s to 9.8 min (both of those: bands at 73 k-points) on 16 vCPUs (Intel Xeon), summing to 28 min.", "BoltzTraP2, band interpolation and Boltzmann transport, 3 runs (20 atoms, 15 bands): from 14 s to 22 s (both of those: 782 irreducible k-points) on 4 vCPUs (Intel Xeon), summing to 54 s.", "Together these used 13 vCPU-hours."]}}